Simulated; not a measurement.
{"formula": "Au2Zn3", "space_group": "P-3m1", "property": "Bader charges", "method": {"name": "r²SCAN, with Bader's analysis of the density", "program": "our DFT code", "known_error": "In our tests on over 100 crystals, our DFT code's and VASP's mean charges of an element differed by 0.01 e in the median, and by about 0.3 e at most, in perchlorates, where our DFT code's match a calculation with all the electrons."}, "notes": ["A Bader charge is not an oxidation state: in a salt it's usually smaller, and in an alloy it also counts how the atoms share the space.", "Our own script averages the atoms' charges, and gives any maximum of the density on a bond between two like atoms of a non-metal or metalloid to those atoms.", "Electrons between the atoms, as in an electride, count as an atom's unless the density has a maximum there.", "The values leave out spin–orbit coupling."], "values": {"mean_charges_e": {"Au": -0.82, "Zn": 0.55}, "mean_basin_volumes_Å3": {"Au": 22.3, "Zn": 13.8}}, "structure": {"cell": {"a": 4.307, "c": 5.346}, "sites": [["Au", "2d", "1/3", "2/3", 0.1663], ["Zn", "1a", 0, 0, 0], ["Zn", "2d", "1/3", "2/3", 0.6429]], "relaxed_in": "r²SCAN", "starting_structure": "a calculated one from the Alexandria database"}, "ground_state": {"method": "r²SCAN", "program": "our DFT code", "energy_above_hull_meV_per_atom": 0, "magnetic_order": "none"}, "run_times": {"this_property": ["Our DFT code, r²SCAN single point with Bader charges (5 atoms, 1,152 k-points): 16 s on 4 vCPUs (AMD EPYC)."]}}